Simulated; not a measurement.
{"formula": "NH4PO2F2", "space_group": "Pnma", "property": "Bader charges", "method": {"name": "r²SCAN+rVV10, with Bader's analysis of the density", "program": "our DFT code", "known_error": "In our tests on over 100 crystals, our DFT code's and VASP's mean charges of an element differed by 0.01 e in the median, and by about 0.3 e at most, in perchlorates, where our DFT code's match a calculation with all the electrons."}, "notes": ["A Bader charge is not an oxidation state: in a salt it's usually smaller, and in an alloy it also counts how the atoms share the space.", "Our own script averages the atoms' charges, and gives any maximum of the density on a bond between two like atoms of a non-metal or metalloid to those atoms.", "The remaining notes are on the crystal's structure and ground state.", "In a crystal of molecules, the gap in r²SCAN+rVV10 was typically 35 to 45% narrower than by G₀W₀ in our tests."], "values": {"mean_charges_e": {"N": -1.17, "H": 0.51, "P": 3.89, "O": -1.54, "F": -0.84}, "mean_basin_volumes_Å3": {"N": 15.0, "H": 2.5, "P": 2.9, "O": 18.1, "F": 15.8}}, "structure": {"cell": {"a": 7.666, "b": 6.474, "c": 7.73}, "sites": [["N", "4c", 0.1152, 0.25, 0.1404], ["H", "4c", 0.1384, 0.25, 0.0103], ["H", "4c", 0.2311, 0.25, 0.2046], ["H", "8d", 0.0431, 0.1205, 0.1734], ["P", "4c", 0.1228, 0.25, 0.6718], ["O", "8d", 0.1219, 0.052, 0.7673], ["F", "4c", 0.2807, 0.25, 0.5434], ["F", "4c", 0.4734, 0.25, 0.9661]], "relaxed_in": "r²SCAN+rVV10", "starting_structure": "a measured one from the Crystallography Open Database"}, "ground_state": {"method": "r²SCAN+rVV10", "program": "our DFT code", "energy_above_hull_meV_per_atom": 0, "magnetic_order": "none"}, "notes_on_the_results": {"notes": ["The remaining notes are on the crystal's structure and ground state.", "Its volume ends 7% smaller than in the measured structure from which it began. The calculation leaves out thermal and zero-point expansion."]}, "run_times": {"this_property": ["Our DFT code, r²SCAN+rVV10 single point with Bader charges (40 atoms, 96 k-points): 21 s on 16 vCPUs (AMD EPYC)."]}}